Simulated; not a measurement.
{"formula": "C13H10N4", "space_group": "Cc", "property": "electric field gradients and quadrupole couplings", "method": {"name": "r²SCAN+rVV10", "program": "dft", "known_error": "In our tests on 74 crystals, 83 quadrupole couplings of various elements lay typically 10% from the measured ones, and within 25% four times in five, though small ones can be far off."}, "notes": ["The gradients are for atoms at rest. Vzz is the tensor's principal value of largest size. A coupling is the size of eQVzz/h, for the isotope's tabulated quadrupole moment Q (Stone, IAEA, INDC(NDS)-0833, 2021). A site's number counts its element's sites in the structure's order.", "Our tests had no ²H, and no ¹⁴N in a molecule. Where water or a CH₃, NH₃ or NH₄ group turns, a measured coupling is an average, and can be far smaller."], "caution": "The crystal's structure or ground state is in some doubt; see the notes after the results.", "values": {"sites": {"C1": {"Vzz_1e21_V_per_m2": 3.29, "asymmetry": 0.04}, "C2": {"Vzz_1e21_V_per_m2": 2.41, "asymmetry": 0.33}, "C3": {"Vzz_1e21_V_per_m2": 2.38, "asymmetry": 0.41}, "C4": {"Vzz_1e21_V_per_m2": -3.02, "asymmetry": 0.13}, "C5": {"Vzz_1e21_V_per_m2": 3.63, "asymmetry": 0.24}, "C6": {"Vzz_1e21_V_per_m2": 1.36, "asymmetry": 0.74}, "C7": {"Vzz_1e21_V_per_m2": -1.55, "asymmetry": 0.62}, "C8": {"Vzz_1e21_V_per_m2": 3.67, "asymmetry": 0.21}, "C9": {"Vzz_1e21_V_per_m2": 1.91, "asymmetry": 0.66}, "C10": {"Vzz_1e21_V_per_m2": -3.4, "asymmetry": 0.07}, "C11": {"Vzz_1e21_V_per_m2": -3.49, "asymmetry": 0.04}, "C12": {"Vzz_1e21_V_per_m2": 2.83, "asymmetry": 0.1}, "C13": {"Vzz_1e21_V_per_m2": 3.17, "asymmetry": 0.06}, "H1": {"Vzz_1e21_V_per_m2": 2.89, "asymmetry": 0.09, "isotope": "2H", "quadrupole_coupling_size_MHz": 0.199, "highest_NQR_line_MHz": 0.154}, "H2": {"Vzz_1e21_V_per_m2": 2.7, "asymmetry": 0.05, "isotope": "2H", "quadrupole_coupling_size_MHz": 0.187, "highest_NQR_line_MHz": 0.142}, "H3": {"Vzz_1e21_V_per_m2": 2.93, "asymmetry": 0.05, "isotope": "2H", "quadrupole_coupling_size_MHz": 0.202, "highest_NQR_line_MHz": 0.154}, "H4": {"Vzz_1e21_V_per_m2": 2.73, "asymmetry": 0.03, "isotope": "2H", "quadrupole_coupling_size_MHz": 0.189, "highest_NQR_line_MHz": 0.143}, "H5": {"Vzz_1e21_V_per_m2": 2.65, "asymmetry": 0.04, "isotope": "2H", "quadrupole_coupling_size_MHz": 0.183, "highest_NQR_line_MHz": 0.139}, "H6": {"Vzz_1e21_V_per_m2": 2.76, "asymmetry": 0.07, "isotope": "2H", "quadrupole_coupling_size_MHz": 0.191, "highest_NQR_line_MHz": 0.146}, "H7": {"Vzz_1e21_V_per_m2": 2.74, "asymmetry": 0.02, "isotope": "2H", "quadrupole_coupling_size_MHz": 0.189, "highest_NQR_line_MHz": 0.143}, "H8": {"Vzz_1e21_V_per_m2": 2.84, "asymmetry": 0.06, "isotope": "2H", "quadrupole_coupling_size_MHz": 0.197, "highest_NQR_line_MHz": 0.15}, "H9": {"Vzz_1e21_V_per_m2": 2.81, "asymmetry": 0.06, "isotope": "2H", "quadrupole_coupling_size_MHz": 0.194, "highest_NQR_line_MHz": 0.148}, "H10": {"Vzz_1e21_V_per_m2": 2.87, "asymmetry": 0.06, "isotope": "2H", "quadrupole_coupling_size_MHz": 0.198, "highest_NQR_line_MHz": 0.152}, "N1": {"Vzz_1e21_V_per_m2": -7.19, "asymmetry": 0.49, "Vzz_axis": "at 89° to its shortest bond (to N)", "isotope": "14N", "quadrupole_coupling_size_MHz": 3.55, "highest_NQR_line_MHz": 3.1}, "N2": {"Vzz_1e21_V_per_m2": -11.2, "asymmetry": 0.01, "Vzz_axis": "at 69° to its shortest bond (to N)", "isotope": "14N", "quadrupole_coupling_size_MHz": 5.53, "highest_NQR_line_MHz": 4.17}, "N3": {"Vzz_1e21_V_per_m2": -7.7, "asymmetry": 0.39, "Vzz_axis": "towards a neighbouring C", "isotope": "14N", "quadrupole_coupling_size_MHz": 3.8, "highest_NQR_line_MHz": 3.23}, "N4": {"Vzz_1e21_V_per_m2": -7.43, "asymmetry": 0.43, "Vzz_axis": "towards a neighbouring C", "isotope": "14N", "quadrupole_coupling_size_MHz": 3.67, "highest_NQR_line_MHz": 3.15}}}, "structure": {"cell": {"a": 11.306, "b": 12.069, "c": 7.854, "beta": 90.07}, "sites": [["C", "4a", 0, 0.0938, 0], ["C", "4a", 0.0175, 0.3157, 0.0932], ["C", "4a", 0.0513, 0.1213, 0.1542], ["C", "4a", 0.0603, 0.2329, 0.2013], ["C", "4a", 0.1355, 0.3777, 0.4122], ["C", "4a", 0.1797, 0.3603, 0.5945], ["C", "4a", 0.1881, 0.2359, 0.6042], ["C", "4a", 0.2332, 0.168, 0.7325], ["C", "4a", 0.2821, 0.2014, 0.8857], ["C", "4a", 0.29, 0.3125, 0.9412], ["C", "4a", 0.3289, 0.1225, 1.0001], ["C", "4a", 0.457, 0.3242, 0.3913], ["C", "4a", 0.4656, 0.2134, 0.4393], ["H", "4a", 0.0221, 0.4021, 0.1291], ["H", "4a", 0.0554, 0.4277, 0.405], ["H", "4a", 0.0851, 0.058, 0.2386], ["H", "4a", 0.1167, 0.3915, 0.6886], ["H", "4a", 0.2024, 0.413, 0.3278], ["H", "4a", 0.2332, 0.0798, 0.7063], ["H", "4a", 0.2642, 0.4012, 0.6163], ["H", "4a", 0.417, 0.3469, 0.2706], ["H", "4a", 0.4305, 0.1488, 0.3579], ["H", "4a", 0.4924, 0.4927, 0.4657], ["N", "4a", 0.1101, 0.2625, 0.3572], ["N", "4a", 0.1452, 0.187, 0.4665], ["N", "4a", 0.2975, 0.4022, 0.9932], ["N", "4a", 0.3701, 0.0597, 0.0953]], "relaxed_in": "r²SCAN+rVV10", "starting_structure": "a measured one from the Crystallography Open Database"}, "ground_state": {"method": "r²SCAN+rVV10", "program": "dft", "energy_above_hull_meV_per_atom": 296, "magnetic_order": "none"}, "notes_on_the_results": {"notes": ["By Löwdin's projections, N2's p orbital along the axis of Vzz holds 1.57 electrons, and the two across it 1.06 each on average; N3's p orbital along the axis of Vzz holds 1.49 electrons, and the two across it 1.12 each on average; N4's p orbital along the axis of Vzz holds 1.48 electrons, and the two across it 1.13 each on average. These counts move charge from anions to cations, so they compare only between sites with like neighbours, and to about 0.03 electron. In our tests such counts followed large changes of a gradient, but not always those of about 10%.", "The remaining notes are on the crystal's structure and ground state.", "In our tests on crystals of molecules, so narrow a gap in r²SCAN+rVV10 was typically 25 to 40% narrower than HSE06's, which may itself be too narrow."]}, "run_times": {"this_property": ["r²SCAN+rVV10 single point with electric field gradients (54 atoms, 80 k-points): 44 s on 16 vCPUs (Intel Xeon).", "r²SCAN+rVV10 single point (54 atoms, 80 k-points): 72 s on 16 vCPUs (Intel Xeon).", "Together these used 31 vCPU-minutes."]}}